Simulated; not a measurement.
{"property": "formation energy and charge levels of a defect in a 2D semiconductor or insulator", "host": "monolayer MoS₂ (2H) under 2% biaxial compression", "formula": "MoS2", "defect": "Br on a site of S", "symbol": "Br_S", "series": ["Atoms on a site of S, in monolayer MoS₂ under 2% biaxial compression, with what is put in changing", "Br_S in monolayer MoS₂, with the biaxial strain changing"], "method": "Plane-wave PAW DFT in our DFT code, on a free-standing monolayer that repeats only in its plane, with no symmetry and no vibrations. r²SCAN+rVV10 made 55 rough relaxations in a cell of 48 sites at one k-point, from different sites, remade bonds, random moves and net spins, and from the lowest neutral shapes among 120 relaxations in a learned potential. The search had no starts from the learned potential PET-MAD. In 3,051 other cases its starts gave a neutral form over 0.1 eV (4% of a typical gap) below the other first starts' in 1.0%, and such a form of another defect in 2.4%. That test covered only neutral states. r²SCAN+rVV10 relaxed the lowest few at each charge in the main cell of 108 sites at Γ, and HSE06, which has no dispersion here, relaxed the lowest few of those, and each charge's shape at the next. r²SCAN+rVV10 also tried HSE06's lowest. rev-vdW-DF2 relaxed only r²SCAN+rVV10's lowest, or failing that HSE06's. Each of these three functionals has its own lattice, which is strained and held. Forces were brought under 0.025 eV/Å. The charges from −2 to +2 were tried. The screened hybrid is a single point on HSE06's structure. It is r²SCAN with a share of exact exchange that follows the sheet's calculated screening, from 6% at short range to 100% at long range. Spin–orbit coupling is only in the values that name it, which are single points with any moment along the normal. Each listed charge's lowest state in the main cell was tested by our DFT code's search for lower electronic states. A charged cell is corrected to a lone defect by our own form of the dielectric-slab correction (after Komsa and others, Phys. Rev. X 4, 031044), with r²SCAN+rVV10's static polarisabilities and the far atoms' potentials.", "lab_check_and_known_error": "This kind missed its lab check for levels, sites and ionisation energies, and passed it for the type of doping. The levels were measured by tunnelling in Mo and W dichalcogenides on substrates, while these sheets are free, and are themselves uncertain by 0.1 to 0.35 eV. With spin–orbit shifts added, HSE06's one-electron levels missed 21 measured depths by 0.30 eV on average (14% of the gap, against a mark of 10%), mostly by being shallower, and ordered 87% of clearly different pairs rightly. Its charge transition levels missed 12 by 0.29 eV (15%), the screened hybrid's by 0.27 (14%), and both ordered only 55% rightly. HSE06 had the measured type of doping in 24 of 26 cases, and the site, shape or spin in 10 of 14, some of them measured on thicker crystals, and two hosts' ionisation energies missed by 3% on average. Before doubtful measurements were set aside those were 25 of 29, 10 of 15 and, for three hosts, 6%. No formation energy was checked against a measurement. In r²SCAN+rVV10, and mostly in Mo and W dichalcogenides, a cell about twice as large moved formation energies and levels by 0.02 eV on average (under 1% of the mean energy or gap), though a shallow carrier's can move by 0.2. In that functional VASP repeated 49 formation energies to 0.02 eV on average (0.7% of their mean size), and 99 levels to under 0.01 eV (0.3% of the gap). In 59 cases from across this kind, a search with three times the starts found an HSE06 state that was over 0.1 eV lower (4% of a typical gap) at 10 of 195 charges, by up to 0.85 eV, though at none in a Mo or W dichalcogenide.", "definitions": "A defect counts as named while its guests stay near their sites and no other atom leaves its own by most of a bond. Other defects of the same atoms, such as swaps, weren't searched in full. Charge transition levels are thermodynamic, between the lowest shapes and spins found at each charge, and include the weakly screened energy of charging a sheet in vacuum. Of the band gaps, only the screened hybrid's and G₀W₀'s have that energy too, so a level just beyond another method's edge (a negative depth) can be inside a free sheet's gap. The screened hybrid's depths can be a few tenths of an eV too large, as its gap is mostly wider than G₀W₀'s and lacks spin–orbit coupling. A substrate or a dielectric would narrow the gap, and make donors and acceptors shallower. A carrier spreads over the cell if its mean weight on the outer half of the atoms is over 60% of that on all. A charge that is only such a carrier isn't counted, and a method that doesn't hold a charge has no value for its levels. A defect that is positive at mid-gap acts as a donor, and one that is negative as an acceptor, while a neutral one may still be a deep trap. There two charges are given where a level lies within 0.1 eV, and a neutral defect's spread carrier counts as given up. The screening length is 2π times the in-plane polarisability. One-electron levels are Kohn–Sham eigenvalues above that method's valence band, aligned by the far atoms with no charge correction. They're among the ten bands on either side of the last filled one, less those that spread over the cell. Without spin or spin–orbit coupling each holds two electrons. HSE06's solid reservoirs have r²SCAN+rVV10's cells, which are scaled to its own minimum unless they hold layers, chains or molecules. In a limit that is rich in one of the host's elements, the monolayer sets the other's, and no further compound is considered. A method in which the monolayer is unstable against its elements has no such limits. Heights count from the bent sheet, and nearest atoms are in Å from the defect's middle, with z along the normal. Moments are Hirshfeld's. A small v is a vacancy.", "notes": ["Br_S(-1) has another spin within 0.05 eV in HSE06, so its spin is undecided.", "At the charge +2, r²SCAN+rVV10 didn't hold a further hole at the defect.", "At the charge -2 an atom drifted away from the sheet in at least one method, so the levels and the stable charges leave it out."], "host_values": {"lattice_constants_Å": {"HSE06": [3.087], "r²SCAN+rVV10": [3.109], "rev-vdW-DF2": [3.107]}, "bonds_in_HSE06_Å": {"Mo–S": [2.37]}, "band_gap_eV": {"HSE06": 2.5, "screened hybrid": 3.01, "r²SCAN+rVV10": 2.03, "rev-vdW-DF2": 1.81, "r²SCAN+rVV10 with spin–orbit coupling": 1.92}, "valence_band_from_the_vacuum_eV": {"HSE06": -6.28, "screened hybrid": -6.58, "r²SCAN+rVV10": -6.1, "rev-vdW-DF2": -6.07, "r²SCAN+rVV10 with spin–orbit coupling": -6.03}, "static_screening_length_in_r²SCAN+rVV10_Å": 41.1, "formation_energy_eV_per_formula_unit": {"HSE06": -2.88, "r²SCAN+rVV10": -2.73, "rev-vdW-DF2": -2.64}}, "formation_energy_when_neutral_eV": {"from solid Br (Cmce) and α-S": {"HSE06": 1.87, "r²SCAN+rVV10": 1.83, "rev-vdW-DF2": 1.89}, "on the two limits": "They are lower bounds, since a guest's own compounds with the host's elements may form first, which can raise them by several eV.", "Mo-rich, with Br from solid Br (Cmce)": {"HSE06": 0.43, "r²SCAN+rVV10": 0.46, "rev-vdW-DF2": 0.57}, "S-rich, with Br from solid Br (Cmce)": {"HSE06": 1.87, "r²SCAN+rVV10": 1.83, "rev-vdW-DF2": 1.89}}, "charge_with_the_Fermi_level_at_mid_gap": {"HSE06": "+1", "screened hybrid": "+1", "r²SCAN+rVV10": "+1", "rev-vdW-DF2": "+1"}, "charges_stable_within_the_gap": {"HSE06": [1, 0, -1], "screened hybrid": [1, 0, -1]}, "charge_transition_levels": [{"transition": "(+1/0)", "from_the_vacuum_eV": {"HSE06": -4.9, "screened hybrid": -4.93, "r²SCAN+rVV10": -4.94, "rev-vdW-DF2": -4.98, "r²SCAN+rVV10 with spin–orbit coupling": -4.94}, "above_the_valence_band_eV": {"HSE06": 1.38, "screened hybrid": 1.65, "r²SCAN+rVV10": 1.16, "rev-vdW-DF2": 1.09, "r²SCAN+rVV10 with spin–orbit coupling": 1.09}, "below_the_conduction_band_eV": {"HSE06": 1.12, "screened hybrid": 1.37, "r²SCAN+rVV10": 0.86, "rev-vdW-DF2": 0.72, "r²SCAN+rVV10 with spin–orbit coupling": 0.83}}, {"transition": "(0/-1)", "from_the_vacuum_eV": {"HSE06": -3.99, "screened hybrid": -4.03, "r²SCAN+rVV10": -4.04, "rev-vdW-DF2": -4.11, "r²SCAN+rVV10 with spin–orbit coupling": -4.04}, "above_the_valence_band_eV": {"HSE06": 2.3, "screened hybrid": 2.54, "r²SCAN+rVV10": 2.06, "rev-vdW-DF2": 1.96, "r²SCAN+rVV10 with spin–orbit coupling": 1.99}, "below_the_conduction_band_eV": {"HSE06": 0.2, "screened hybrid": 0.47, "r²SCAN+rVV10": -0.03, "rev-vdW-DF2": -0.15, "r²SCAN+rVV10 with spin–orbit coupling": -0.07}}], "agreement_of_the_methods": "HSE06, r²SCAN+rVV10 and rev-vdW-DF2 agree on the sign of the formation energy from the elements, and span 0.06 eV, or 3% of the largest. HSE06, screened hybrid, r²SCAN+rVV10 and rev-vdW-DF2 agree on its charge at mid-gap. From the vacuum, the 4 functionals' (+1/0) levels span 0.08 eV, or 3% of HSE06's gap. From the vacuum, the 4 functionals' (0/-1) levels span 0.12 eV, or 5% of HSE06's gap.", "states": [{"charge": 1, "method": "HSE06", "net_spin_μB": 0, "structure": "One Br lies 0.28 Å outwards from a site of S, with 3 Mo at 2.57 Å.", "Bader_charges_e": ["Br -0.34"], "one_electron_levels_in_the_gap_eV": {"HSE06": ["2.15 (×2): empty, 58% on Mo, 33% on S, 9% on Br", "2.30: empty, 52% on Mo, 42% on S, 6% on Br"], "r²SCAN+rVV10 with spin–orbit coupling": ["1.57 (×4): empty", "1.74 (×2): empty"]}, "charge_correction_eV": 0.81, "nearest_atoms": ["Br 0.00 0.00 1.90", "Mo 1.57 0.91 0.09", "Mo 0.00 -1.81 0.09", "Mo -1.57 0.91 0.09", "S 0.00 0.00 -1.44", "S 1.57 -2.72 1.62", "S 3.14 0.00 1.62", "S 1.57 2.72 1.62", "S -3.14 0.00 1.62", "S -1.57 -2.72 1.62", "S -1.57 2.72 1.62"]}, {"charge": 0, "method": "HSE06", "net_spin_μB": 1, "structure": "One Br lies 0.45 Å outwards and 0.13 Å sideways from a site of S, with 3 Mo at 2.61 (×2) and 2.88 Å.", "largest_moments_μB": ["Mo 0.63", "Br 0.11", "Mo 0.09", "Mo 0.09"], "Bader_charges_e": ["Br -0.40"], "one_electron_levels_in_the_gap_eV": {"HSE06": ["1.13: up, filled, 60% on Mo, 27% on S, 13% on Br", "2.30: up, empty, 58% on Mo, 35% on S, 7% on Br", "2.38: up, empty, 52% on Mo, 43% on S, 5% on Br", "2.36 (×2): down, empty, 55% on Mo, 40% on S, 6% on Br"], "r²SCAN+rVV10 with spin–orbit coupling": ["1.22: filled", "1.73: empty", "1.78: empty", "1.82 (×2): empty", "1.85: empty"]}, "nearest_atoms": ["Br 0.00 0.00 2.06", "Mo 0.10 -1.73 0.11", "Mo -1.45 0.96 0.11", "Mo 1.71 0.98 -0.04", "S 0.10 0.06 -1.45", "S -1.46 -2.66 1.63", "S -3.03 0.06 1.63", "S 1.68 2.74 1.57", "S 3.21 0.08 1.57", "S -1.44 2.78 1.62", "S 1.69 -2.64 1.62"]}, {"charge": -1, "method": "HSE06", "net_spin_μB": 2, "structure": "One Br lies 0.71 Å outwards and 0.18 Å sideways from a site of S, with 3 Mo at 2.68 and 3.02 (×2) Å.", "largest_moments_μB": ["Mo 0.70", "Mo 0.70", "Br 0.21", "Mo 0.18", "Mo -0.09", "Mo -0.05", "Mo -0.05"], "Bader_charges_e": ["Br -0.47"], "one_electron_levels_in_the_gap_eV": {"HSE06": ["1.21 (×2): up, filled, 60% on Mo, 26% on S, 14% on Br"], "r²SCAN+rVV10 with spin–orbit coupling": ["1.32 (×2): filled"]}, "charge_correction_eV": 0.8, "nearest_atoms": ["Br 0.00 0.00 2.30", "Mo 0.00 -1.60 0.14", "Mo -1.58 1.09 -0.04", "Mo 1.58 1.09 -0.04", "S 0.00 0.15 -1.49", "S 1.58 -2.53 1.63", "S -1.58 -2.53 1.63", "S -1.54 2.85 1.56", "S 1.54 2.85 1.56", "S 3.09 0.20 1.57", "S -3.09 0.20 1.57"], "next_states_found": [{"higher_by_eV": {"HSE06": 0.04}, "net_spin_μB": 0, "structure": "One Br lies 0.75 Å outwards and 0.21 Å sideways from a site of S, with 3 Mo at 2.69 and 3.07 (×2) Å. Its moments are opposed (a broken-symmetry state), so this isn't a true gap between multiplets."}, {"higher_by_eV": {"HSE06": 0.1}, "net_spin_μB": 0, "structure": "One Br lies 0.69 Å outwards and 0.28 Å sideways from a site of S, with 3 Mo at 2.69 (×2) and 3.22 Å."}]}], "run_times": ["r²SCAN+rVV10 single point in our DFT code (48 atoms): 12 s on 4 vCPUs (AMD EPYC).", "r²SCAN+rVV10 rough relaxations of the search, up to eight in turn, in our DFT code, 18 runs (48 atoms): 20 to 10,782 s each on 4 vCPUs (AMD EPYC 9755).", "relaxations with a learned potential, and not DFT (48 atoms): 5 s on one shared H100.", "r²SCAN+rVV10 single point in our DFT code, 5 runs (108 atoms): 25 to 102 s each on 16 vCPUs (AMD EPYC, AMD EPYC 9755).", "r²SCAN+rVV10 relaxation in our DFT code, 7 runs (108 atoms): 42 to 3,610 s each on 16 vCPUs (AMD EPYC 9755, Intel Xeon 6975P-C).", "HSE06 single point in our DFT code (108 atoms): 11 s on one H200.", "HSE06 relaxation in our DFT code, 9 runs (108 atoms): 12 to 23 s each on one H100.", "HSE06 search for a lower electronic state in our DFT code, 3 runs (108 atoms): 33 to 34 s each on one H100.", "r²SCAN+rVV10 search for a lower electronic state in our DFT code, 4 runs (108 atoms): 330 to 462 s each on 16 vCPUs (AMD EPYC 9755).", "screened hybrid single point in our DFT code (108 atoms): 22 s on one H200.", "screened hybrid single point with a search for a lower electronic state in our DFT code, 3 runs (108 atoms): 30 to 119 s each on one H100.", "rev-vdW-DF2 single point in our DFT code (108 atoms): 20 s on 16 vCPUs (AMD EPYC).", "rev-vdW-DF2 relaxation with a search for a lower electronic state in our DFT code, 3 runs (108 atoms): 84 to 227 s each on 16 vCPUs (AMD EPYC 9755, Intel Xeon 6975P-C).", "r²SCAN+rVV10 spin–orbit single point in our DFT code (108 atoms): 13 s on one H200.", "r²SCAN+rVV10 spin–orbit single point with a search for a lower electronic state in our DFT code, 3 runs (108 atoms): 19 to 33 s each on one H100."]}